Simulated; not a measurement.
{"material": "amorphous SiO₂/largely crystalline HfO₂ with an oxide layer of Bi, at 3.6×10¹⁴ cations/cm²", "family": "thinner and thicker dipole layers between amorphous silica and largely crystalline hafnia", "design": {"dopant": "Bi", "codopant": null, "share": 50, "cations": 4}, "added_cations_1e14_per_cm2": {"Bi": 3.63}, "method": "Learned potentials made this structure. NEP89 quenched the two films, and PET-MAD relaxed them, and then, with every mass set to 25 u, melted the middle of the stack at 5000 K, held it at 3200 K for 4.5 ps, cooled it to 1400 K in 9 ps and then to 100 K, and relaxed it. r²SCAN at 500 eV (PAW, Γ point, dipole correction) then relaxed it for up to 12 steps, towards 0.12 eV/Å. Atoms tagged 0 stayed where the potentials put them, and those tagged 2 moved as one body. The undoped stacks' and crystalline oxides' values were calculated beforehand in the DFT code, with the same PAW files. A threshold shift is the vacuum step of a blank, which is the same stack with a layer of HfO₂, less this stack's. The blank's layer has as many cations as this one. What HSE06 adds to the blank is taken from a blank with eight. No cell was tested for whether bonds still join the silica to the hafnia.", "check_against_measurements": "At this dose the method failed its check. With La, Al and Y, mean shifts from the blank were 0.165 V off, where predicting no shift gives 0.166, though the three came out in the measured order. From the stack with no layer, which wasn't the check's zero, they were 0.05 V off. The measured values were interpolated or scaled from other doses, and the other elements and quantities are unchecked at this one. No measured shift was compared for Bi.", "limits": "There is no silicon channel, gate metal or fixed charge, and the layer was put at the interface by hand. The potentials have no explicit long-range electrostatics. PET-MAD's energies favour large dipoles more than r²SCAN's do, so it probably exaggerates differences between layers. The slab's free faces can set its gap. The melt's height is fixed by an assumed volume for each oxide, which the added thickness mostly repeats.", "note": "This is one small glass. Its step scatters from glass to glass by 0.6 to 1.2 V, depending on the layer, so only the mean of many is a prediction. A state's shares are as the DFT code divides it among the atoms, and another division would give other shares.", "zero_of_the_shifts": "The blank only adds HfO₂ to HfO₂, which should shift nothing, yet its vacuum step lies 0.21 ± 0.05 V from that of the stack with no layer, for an unknown cause. So the zero of these shifts is unsure by about that much, and those from the blank were mostly more negative than the measured ones.", "threshold_shift_of_all_cells_V": {"mean": -0.483, "standard_error": 0.069, "cells": 128, "mean_from_the_stack_with_no_layer": -0.269}, "r2SCAN": {"vacuum_step_hafnia_less_silica_eV": -0.852, "slab_gap_eV": 3.642, "highest_filled_state_shares": {"O": 0.95, "Si": 0.0, "Hf": 0.05, "Bi": 0.0}, "lowest_empty_state_shares": {"O": 0.43, "Si": 0.01, "Hf": 0.07, "Bi": 0.5}, "threshold_shift_V": 0.188, "largest_force_left_eV_per_angstrom": 0.059, "dopants": {"Bi": {"effective_coordination_number": 3.67, "oxygen_bond_angstrom": 2.197, "share_of_its_oxygens_on_Si": 0.47, "share_of_its_oxygens_on_Hf": 0.67}}, "Si_O_Si_bridges": 44, "oxygens_on_one_Si": 8, "O_O_bonds": 0}, "structure_from_the_learned_potentials": {"cell_angstrom": [10.5, 10.5, 28.0], "elements": "O O O O O O O O O Si O O Si Si O Si Si Si O O O O O O O Si O O O O O Si O O O O O O O O O O Si Si Si O Si O O O Si O O O Si Si O O Si Si Si O Si O Si Si O O Si O Si Si O Hf O O Hf Hf Hf O O Hf Hf O O O O Hf O O O O Hf Hf Hf Hf Hf O O O O Hf Hf O O O Hf O Hf O O O Hf Hf O O Hf O O Hf O Hf O O O Hf Hf O O O O O O Hf O O O O O O O O O O O O O Bi Bi O O O Bi Bi", "tags": "0110111011010100010100100010011100100001110011011111110100010000010011112111221212211112112211111122211222221222112122222212122111112212221211111111111111", "positions_angstrom": [[2.528, 2.356, 7.797], [6.194, 0.162, 15.813], [10.205, 0.62, 14.0], [9.384, 2.866, 5.524], [10.308, 6.283, 12.015], [1.869, 4.768, 11.473], [9.628, 3.075, 14.627], [5.701, 1.542, 8.182], [5.016, 1.651, 10.693], [2.358, 8.3, 9.748], [9.777, 0.232, 5.794], [9.142, 8.321, 10.31], [1.121, 2.605, 8.571], [9.974, 2.095, 13.382], [4.651, 5.591, 5.254], [5.046, 5.304, 8.409], [5.757, 1.38, 6.57], [10.027, 9.628, 9.774], [10.267, 6.33, 7.61], [8.486, 1.934, 12.613], [6.161, 8.542, 7.912], [0.676, 4.146, 8.414], [5.128, 9.226, 13.821], [8.3, 8.687, 6.242], [2.06, 7.514, 8.395], [2.782, 2.344, 6.178], [5.071, 3.089, 17.054], [6.246, 7.569, 5.469], [6.214, 5.723, 7.377], [7.705, 6.664, 11.606], [1.169, 9.4, 9.803], [8.964, 5.692, 11.328], [2.756, 3.814, 5.49], [6.211, 10.37, 6.095], [7.377, 2.563, 10.177], [10.495, 1.789, 7.73], [9.468, 9.701, 8.248], [2.093, 6.323, 6.085], [4.251, 1.66, 5.956], [3.896, 8.877, 9.618], [1.513, 2.428, 10.14], [6.404, 8.631, 10.502], [6.706, 8.83, 6.415], [8.045, 3.649, 6.111], [4.997, 0.087, 14.685], [6.131, 3.202, 12.4], [3.29, 5.213, 6.073], [8.137, 9.021, 12.652], [3.318, 2.774, 12.218], [4.981, 6.596, 9.385], [4.828, 2.186, 12.228], [5.399, 3.968, 9.272], [9.814, 0.212, 10.923], [2.153, 7.334, 11.038], [1.117, 7.121, 7.124], [7.616, 2.992, 11.726], [1.428, 1.684, 5.53], [7.371, 4.934, 5.282], [9.78, 4.975, 8.376], [1.876, 3.149, 11.558], [6.162, 5.963, 5.772], [6.855, 2.518, 6.134], [9.676, 9.382, 6.678], [8.59, 4.231, 7.551], [10.389, 1.69, 6.098], [5.37, 8.19, 9.318], [3.717, 4.89, 7.603], [0.492, 8.458, 6.432], [1.465, 6.24, 12.032], [8.501, 4.31, 12.006], [5.861, 2.427, 9.525], [7.796, 8.264, 11.26], [3.371, 9.123, 22.746], [3.452, 4.412, 17.487], [10.304, 0.267, 19.034], [3.362, 2.806, 18.935], [1.622, 2.722, 22.315], [1.623, 7.972, 22.313], [10.257, 4.334, 17.385], [6.874, 6.682, 22.682], [10.256, 2.796, 18.84], [3.371, 5.308, 21.215], [5.122, 7.971, 22.314], [5.042, 1.246, 13.52], [5.236, 5.702, 17.086], [3.36, 8.092, 15.583], [6.858, 5.558, 19.114], [10.376, 0.058, 21.214], [8.332, 5.691, 17.112], [2.659, 5.558, 16.13], [10.37, 3.873, 22.739], [5.121, 9.438, 20.926], [1.536, 1.776, 18.609], [5.065, 1.739, 18.663], [5.179, 6.964, 18.648], [10.395, 9.715, 16.739], [6.733, 4.314, 17.455], [6.925, 8.045, 18.847], [10.373, 6.684, 22.682], [3.374, 1.433, 22.688], [1.623, 4.187, 20.924], [7.034, 9.399, 17.25], [3.101, 9.605, 17.075], [8.625, 9.442, 20.922], [1.624, 1.46, 20.734], [8.626, 6.713, 20.728], [8.622, 2.72, 22.308], [10.373, 9.125, 22.739], [8.62, 1.578, 18.608], [6.87, 3.871, 22.735], [5.119, 1.459, 20.728], [6.874, 1.432, 22.679], [8.59, 6.896, 18.701], [1.553, 7.038, 15.488], [5.122, 6.71, 20.73], [3.68, 0.285, 15.595], [5.121, 2.721, 22.309], [8.622, 4.19, 20.92], [8.628, 1.462, 20.726], [10.372, 5.307, 21.213], [1.625, 6.709, 20.73], [6.873, 0.055, 21.213], [10.458, 8.587, 15.051], [3.372, 3.874, 22.741], [1.439, 8.404, 17.197], [6.871, 5.307, 21.213], [3.372, 0.056, 21.219], [10.195, 5.554, 18.96], [8.618, 0.378, 16.894], [4.85, 8.716, 17.682], [3.557, 5.653, 19.048], [3.44, 0.266, 18.849], [1.625, 9.436, 20.922], [8.624, 7.974, 22.31], [6.769, 0.268, 18.877], [3.372, 6.682, 22.685], [10.373, 1.432, 22.685], [5.12, 4.188, 20.919], [6.829, 2.803, 18.883], [6.873, 9.123, 22.739], [1.574, 3.469, 17.294], [8.526, 3.099, 17.067], [9.194, 5.359, 9.792], [9.003, 8.44, 17.515], [10.48, 5.734, 15.845], [6.85, 7.818, 15.811], [1.44, 0.535, 17.006], [10.231, 9.415, 12.798], [5.05, 7.345, 14.637], [1.869, 6.645, 13.522], [0.706, 2.665, 12.551], [7.081, 4.472, 15.283], [7.679, 2.411, 15.121], [8.438, 6.281, 15.072]]}, "structure_after_r2SCAN": {"cell_angstrom": [10.5, 10.5, 28.0], "elements": "O O O O O O O O O Si O O Si Si O Si Si Si O O O O O O O Si O O O O O Si O O O O O O O O O O Si Si Si O Si O O O Si O O O Si Si O O Si Si Si O Si O Si Si O O Si O Si Si O Hf O O Hf Hf Hf O O Hf Hf O O O O Hf O O O O Hf Hf Hf Hf Hf O O O O Hf Hf O O O Hf O Hf O O O Hf Hf O O Hf O O Hf O Hf O O O Hf Hf O O O O O O Hf O O O O O O O O O O O O O Bi Bi O O O Bi Bi", "tags": "0110111011010100010100100010011100100001110011011111110100010000010011112111221212211112112211111122211222221222112122222212122111112212221211111111111111", "positions_angstrom": [[2.528, 2.356, 7.797], [5.648, -0.153, 15.617], [10.096, 0.61, 13.967], [9.384, 2.866, 5.524], [10.15, 6.236, 11.968], [1.723, 4.741, 11.35], [9.312, 2.924, 14.764], [5.701, 1.542, 8.182], [4.805, 1.648, 10.603], [2.311, 8.306, 9.754], [9.777, 0.232, 5.794], [9.109, 8.341, 10.298], [1.121, 2.605, 8.571], [9.835, 2.107, 13.454], [4.651, 5.591, 5.254], [5.046, 5.304, 8.409], [5.757, 1.38, 6.57], [10.0, 9.656, 9.781], [10.267, 6.33, 7.61], [8.391, 1.957, 12.601], [6.161, 8.542, 7.912], [0.676, 4.146, 8.414], [4.537, 8.933, 13.593], [8.3, 8.687, 6.242], [2.06, 7.514, 8.395], [2.782, 2.344, 6.178], [4.42, 2.68, 16.79], [6.246, 7.569, 5.469], [6.214, 5.723, 7.377], [7.588, 6.716, 11.508], [1.141, 9.418, 9.8], [8.797, 5.68, 11.284], [2.756, 3.814, 5.49], [6.211, 10.37, 6.095], [7.255, 2.499, 10.204], [10.495, 1.789, 7.73], [9.468, 9.701, 8.248], [2.093, 6.323, 6.085], [4.251, 1.66, 5.956], [3.854, 8.866, 9.629], [1.394, 2.374, 10.157], [6.356, 8.714, 10.466], [6.706, 8.83, 6.415], [8.045, 3.649, 6.111], [4.472, -0.211, 14.474], [5.951, 3.007, 12.418], [3.29, 5.213, 6.073], [8.056, 9.086, 12.601], [3.141, 2.754, 12.218], [4.981, 6.604, 9.38], [4.607, 2.067, 12.167], [5.368, 3.976, 9.285], [9.755, 0.25, 10.9], [2.032, 7.307, 11.009], [1.117, 7.121, 7.124], [7.447, 2.956, 11.74], [1.428, 1.684, 5.53], [7.371, 4.934, 5.282], [9.78, 4.975, 8.376], [1.701, 3.138, 11.565], [6.162, 5.963, 5.772], [6.855, 2.518, 6.134], [9.676, 9.382, 6.678], [8.59, 4.231, 7.551], [10.389, 1.69, 6.098], [5.337, 8.208, 9.306], [3.717, 4.89, 7.603], [0.492, 8.458, 6.432], [1.299, 6.19, 11.942], [8.208, 4.357, 12.003], [5.759, 2.416, 9.524], [7.741, 8.324, 11.216], [2.732, 8.703, 22.473], [2.827, 4.03, 17.223], [9.668, -0.178, 18.76], [2.75, 2.438, 18.694], [0.983, 2.302, 22.043], [0.984, 7.552, 22.04], [9.644, 3.893, 16.996], [6.235, 6.262, 22.409], [9.641, 2.381, 18.528], [2.732, 4.888, 20.942], [4.483, 7.551, 22.041], [4.705, 0.99, 13.36], [4.609, 5.324, 16.784], [2.8, 7.78, 15.443], [6.213, 5.134, 18.829], [9.737, -0.362, 20.942], [7.664, 5.259, 16.808], [1.981, 5.222, 15.946], [9.731, 3.453, 22.466], [4.482, 9.018, 20.653], [0.945, 1.435, 18.37], [4.439, 1.34, 18.407], [4.565, 6.563, 18.379], [9.826, 9.36, 16.707], [6.076, 3.881, 17.162], [6.32, 7.612, 18.574], [9.734, 6.264, 22.409], [2.735, 1.013, 22.415], [0.984, 3.767, 20.651], [6.439, 8.971, 17.013], [2.533, 9.284, 16.838], [7.986, 9.022, 20.649], [0.986, 1.04, 20.461], [7.987, 6.293, 20.455], [7.983, 2.3, 22.036], [9.734, 8.705, 22.467], [7.977, 1.189, 18.368], [6.23, 3.451, 22.462], [4.48, 1.039, 20.455], [6.234, 1.012, 22.406], [7.973, 6.428, 18.419], [0.955, 6.76, 15.363], [4.483, 6.29, 20.457], [3.131, -0.012, 15.351], [4.482, 2.301, 22.036], [7.983, 3.77, 20.648], [7.989, 1.042, 20.453], [9.733, 4.887, 20.941], [0.986, 6.289, 20.457], [6.234, -0.365, 20.94], [10.05, 8.431, 14.881], [2.733, 3.454, 22.468], [0.892, 8.042, 17.084], [6.232, 4.887, 20.94], [2.733, -0.364, 20.946], [9.55, 5.096, 18.633], [8.042, -0.0, 16.641], [4.281, 8.376, 17.466], [2.943, 5.255, 18.778], [2.835, -0.116, 18.626], [0.986, 9.016, 20.649], [7.985, 7.554, 22.037], [6.175, -0.138, 18.627], [2.733, 6.262, 22.412], [9.734, 1.012, 22.412], [4.481, 3.768, 20.646], [6.178, 2.403, 18.636], [6.234, 8.703, 22.466], [0.971, 3.072, 17.015], [7.862, 2.673, 16.861], [9.13, 5.286, 9.783], [8.401, 8.003, 17.268], [9.822, 5.525, 15.604], [6.228, 7.438, 15.528], [0.885, 0.179, 16.8], [10.159, 9.39, 12.807], [4.384, 7.019, 14.372], [1.679, 6.504, 13.451], [0.518, 2.79, 12.616], [6.502, 3.921, 15.028], [7.29, 1.888, 14.898], [7.754, 5.827, 14.792]]}, "run_times": ["melt and quench of 2 cells with the learned potential PET-MAD, 64 runs (154 atoms): 1,754 to 5,091 s each on 4 vCPUs (AMD EPYC, Intel Xeon).", "r²SCAN relaxation, 128 runs (154 atoms): 95 to 1,143 s each on 16 vCPUs (AMD EPYC, Intel Xeon).", "HSE06 single point, 4 runs (154 atoms): 344 to 1,081 s each on 16 vCPUs (AMD EPYC, Intel Xeon)."]}